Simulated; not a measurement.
{"formula": "BiPt2O6", "space_group": "P-31m", "property": "orbital make-up of the electronic states", "method": {"name": "r²SCAN, with Löwdin's projections of the states", "program": "our DFT code", "known_error": "In our tests on 61 crystals, our DFT code and VASP agreed within 0.05 eV on a centre and 1 point on a share nine times in ten, but another choice of orbitals often changes a share by 10 to 60% of itself, and typically moves a centre by 0.1 eV, or by 0.3 for an early metal's d and 0.7 for a metal's p."}, "notes": ["Our DFT code projects the states on free atoms' orbitals, made orthogonal by Löwdin's method, and our own script averages over energy, so counts and shares are approximate.", "A shell's centre is the mean energy of the middle 80% of its filled states, over all its element's atoms, and its marks are the means around their 10% and 90% points. Its count includes its share of the bonds, so a formally empty shell has one too.", "What a shell has below the lowest energy that is counted, as in the 2s bands of N, O and F, is left out, so its count can be short.", "Energies are from the Fermi level, and states are counted down to −12 eV, or −17 for Bi 6s. A shell may have gaps between its marks, so its centre is a mean and needn't be a level. Weight in a distant band can pull a mark far out, and the centre too.", "Densities of states are of both spins, and are converged to about 5%, except beside narrow peaks and in dips. Those at the Fermi level are averaged over about 0.1 eV, so beside a steep edge they take in its tail.", "The rest of the states lies in shells that aren't named, such as most elements' outer s, or in no orbital, as between the atoms. Most metals' empty p shells aren't projected on, so their neighbours' counts and shares take in part of that weight.", "These states are calculated without spin–orbit coupling, which would split Bi 6p and Pt 5d."], "values": {"filled_shells": {"Bi 6s": {"electrons_per_atom": 1.7, "centre_eV": -8.94, "lower_mark_eV": -10.7, "upper_mark_eV": -1.7}, "Bi 6p": {"electrons_per_atom": 1.2, "centre_eV": -4.84, "lower_mark_eV": -7.4, "upper_mark_eV": -1.3}, "Pt 5d": {"electrons_per_atom": 7.5, "centre_eV": -4.14, "lower_mark_eV": -7.2, "upper_mark_eV": -0.6}, "O 2p": {"electrons_per_atom": 4.9, "centre_eV": -3.89, "lower_mark_eV": -7.1, "upper_mark_eV": -0.8}}, "states_at_the_fermi_level_per_eV_per_atom": 0.23, "mean_states_per_eV_per_atom_in_ranges_from_the_fermi_level": {"−1.5 to 0 eV": 0.69, "−0.3 to 0 eV": 0.54, "0 to 0.3 eV": 0.16, "0 to 1.5 eV": 0.074}, "shares_at_the_fermi_level_percent": {"O 2p": 57, "Pt 5d": 31, "Bi 6s": 6, "Bi 6p": 2, "the rest": 4}, "states_at_the_fermi_level_per_eV_per_atom_of_its_element": {"Bi 6s": 0.12, "Bi 6p": 0.033, "Pt 5d": 0.32, "O 2p": 0.2}}, "structure": {"cell": {"a": 5.274, "c": 4.729}, "sites": [["Bi", "1a", 0, 0, 0], ["Pt", "2d", "1/3", "2/3", 0.5], ["O", "6k", 0.3645, 0, 0.2725]], "relaxed_in": "r²SCAN", "starting_structure": "a calculated one from the Alexandria database"}, "ground_state": {"method": "r²SCAN", "program": "our DFT code", "energy_above_hull_meV_per_atom": 42, "magnetic_order": "none"}, "notes_on_the_results": {"notes": ["Within 1.5 eV of the Fermi level the density of states, per eV and atom and averaged over about 0.1 eV, is highest (1.12) at −0.35 eV. It stays above half of that from −0.72 to −0.18 eV. Within 1.5 eV of the Fermi level it is lowest (0.000) at +1.45 eV.", "The remaining notes are on the crystal's structure and ground state.", "Spin–orbit coupling takes the ground state's density of states at the Fermi level from 0.23 to 0.29 per eV per atom."]}, "run_times": {"this_property": ["Our DFT code, r²SCAN single point with density of states (9 atoms, 8×8×8 k-mesh, 3,150-point k-mesh for the density of states): 10 s on 16 vCPUs (AMD EPYC)."]}}